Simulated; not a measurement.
{"material": "amorphous SiO₂/largely crystalline HfO₂ with an oxide layer of Ti", "family": "dipole layers between amorphous silica and largely crystalline hafnia", "design": {"dopant": "Ti", "codopant": null, "share": 50}, "added_cations_1e14_per_cm2": {"Ti": 7.26}, "method": "Learned potentials made this structure. NEP89 quenched the two films, and PET-MAD relaxed them, and then, with every mass set to 25 u, melted the middle of the stack at 5000 K, held it at 3200 K for 4.5 ps, cooled it to 1400 K in 9 ps and then to 100 K, and relaxed it. r²SCAN at 500 eV (PAW, Γ point, dipole correction) then relaxed it for up to 12 steps, towards 0.12 eV/Å. Atoms tagged 0 stayed where the potentials put them, and those tagged 2 moved as one body. The undoped stacks' and crystalline oxides' values were calculated beforehand in the DFT code, with the same PAW files. A threshold shift is the vacuum step of a blank, which is the same stack with a layer of HfO₂, less this stack's.", "check_against_measurements": "This method missed its check: for six elements, differences between mean shifts were 0.32 V off, where 0.25 was allowed and predicting no change gives 0.44. That supports a large change's direction, and not its size. The other quantities are unchecked. Measured with Ti alone, in other stacks: about +0.25 V for 1 nm of its oxide (Maeng et al., Applied Physics Letters 96, 082905, 2010).", "limits": "There is no silicon channel, gate metal or fixed charge, and the layer was put at the interface by hand. The potentials have no explicit long-range electrostatics. PET-MAD's energies favour large dipoles more than r²SCAN's do, so it probably exaggerates differences between layers. The slab's free faces can set its gap. The melt's height is fixed by an assumed volume for each oxide, which the added thickness mostly repeats.", "note": "This is one small glass. Its step scatters from glass to glass by 0.6 to 1.2 V, depending on the layer, so only the mean of many is a prediction. A state's shares are as the DFT code divides it among the atoms, and another division would give other shares.", "zero_of_the_shifts": "The blank only adds HfO₂ to HfO₂, which should shift nothing, yet its vacuum step lies 0.26 ± 0.05 V from that of the stack with no layer, for an unknown cause. So the zero of these shifts is unsure by about that much, and those from the blank were mostly more negative than the measured ones. This layer's mean shift is negative from the blank and positive from the stack with no layer, so the calculation doesn't show which way it moves a threshold.", "threshold_shift_of_all_cells_V": {"mean": -0.029, "standard_error": 0.062, "cells": 127, "mean_from_the_stack_with_no_layer": 0.234}, "r2SCAN": {"vacuum_step_hafnia_less_silica_eV": -2.175, "slab_gap_eV": 2.945, "highest_filled_state_shares": {"O": 0.95, "Si": 0.01, "Hf": 0.02, "Ti": 0.02}, "lowest_empty_state_shares": {"O": 0.18, "Si": 0.0, "Hf": 0.03, "Ti": 0.79}, "threshold_shift_V": 0.485, "largest_force_left_eV_per_angstrom": 0.1, "dopants": {"Ti": {"effective_coordination_number": 4.38, "oxygen_bond_angstrom": 1.875, "share_of_its_oxygens_on_Si": 0.24, "share_of_its_oxygens_on_Hf": 0.66}}, "Si_O_Si_bridges": 43, "oxygens_on_one_Si": 10, "O_O_bonds": 0}, "structure_from_the_learned_potentials": {"cell_angstrom": [10.5, 10.5, 29.0], "elements": "O O O O O O O O O Si O O Si Si O Si Si Si O O O O O O O Si O O O O O Si O O O O O O O O O O Si Si Si O Si O O O Si O O O Si Si O O Si Si Si O Si O Si Si O O Si O Si Si O Hf O O O O O O O Hf Hf O O O Hf Hf O Hf O O O Hf Hf O Hf O O O Hf O O O O O O Hf O O O O Hf O O Hf O Hf Hf O O O O Hf O Hf O O O O O Hf O Hf Hf O Hf Hf O Hf O Hf O O Ti O Ti O O O O O O Ti Ti O O O Ti O O O Ti O Ti O Ti O", "tags": "100100010010101110101101110110001101111000110010000000101110111110110000222121121221112121122211111112121211212221111122122112111222221221222122111111111111111111111111", "positions_angstrom": [[2.334, 1.979, 10.788], [7.977, 2.748, 6.993], [0.426, 9.484, 7.575], [8.423, 1.955, 13.266], [2.584, 2.646, 5.865], [4.185, 0.449, 6.326], [9.515, 9.741, 5.388], [1.496, 5.684, 9.903], [2.039, 4.202, 7.891], [7.746, 1.691, 8.188], [6.709, 0.042, 13.519], [6.371, 1.012, 7.731], [2.052, 0.816, 9.63], [0.568, 9.525, 5.948], [5.291, 3.957, 18.285], [5.228, 4.788, 9.727], [1.746, 5.756, 11.481], [9.56, 9.828, 8.363], [4.83, 8.321, 10.588], [1.297, 8.131, 5.451], [8.653, 5.966, 10.31], [5.342, 0.463, 10.244], [8.597, 4.931, 5.751], [9.145, 10.275, 12.124], [7.332, 2.105, 9.744], [1.959, 2.71, 12.206], [0.085, 3.268, 6.363], [8.073, 6.489, 12.773], [5.342, 5.716, 11.076], [8.351, 9.051, 7.607], [9.152, 0.88, 8.193], [5.559, 10.349, 6.984], [3.024, 2.234, 13.365], [0.284, 6.225, 12.082], [2.138, 6.81, 7.627], [0.543, 0.422, 10.103], [9.39, 9.142, 9.812], [5.711, 2.075, 12.126], [2.161, 4.305, 12.032], [9.245, 4.48, 8.335], [2.243, 1.184, 8.017], [7.773, 6.522, 7.702], [9.165, 5.767, 11.847], [10.243, 9.79, 11.024], [9.147, 3.828, 6.827], [1.614, 5.299, 5.568], [3.294, 2.741, 14.945], [8.038, 7.598, 5.366], [1.598, 0.23, 5.615], [6.657, 4.666, 8.962], [1.607, 3.85, 6.373], [4.051, 5.562, 8.885], [10.165, 6.702, 6.731], [6.602, 9.758, 5.844], [5.866, 1.975, 10.511], [1.216, 6.734, 6.292], [0.502, 2.474, 12.902], [5.341, 7.505, 13.018], [4.598, 9.64, 9.7], [2.69, 1.112, 6.448], [4.614, 7.092, 11.618], [2.993, 6.787, 11.689], [8.316, 0.356, 13.401], [3.024, 10.031, 9.791], [9.552, 3.092, 13.385], [8.066, 5.465, 8.883], [4.907, 3.213, 9.988], [9.413, 3.578, 14.954], [8.619, 6.443, 6.329], [5.19, 9.317, 8.216], [2.451, 5.576, 8.639], [8.099, 9.102, 5.995], [5.746, 3.968, 21.817], [4.276, 7.469, 23.204], [2.98, 2.222, 23.58], [4.57, 5.793, 19.968], [5.423, 9.218, 23.63], [7.124, 5.721, 19.952], [7.091, 9.26, 19.968], [8.276, 3.97, 21.627], [0.804, 8.782, 11.634], [6.862, 5.718, 22.108], [1.612, 2.222, 22.105], [1.94, 2.098, 19.863], [7.557, 7.587, 15.147], [10.18, 3.598, 18.386], [1.613, 9.22, 22.102], [0.825, 5.44, 18.292], [0.174, 2.218, 23.631], [3.424, 0.396, 19.51], [6.946, 2.516, 16.721], [2.981, 9.223, 23.577], [2.98, 5.725, 23.578], [4.276, 0.468, 23.207], [8.459, 4.243, 19.364], [10.197, 7.669, 14.322], [3.597, 3.925, 19.6], [2.297, 3.877, 18.041], [10.122, 0.834, 18.508], [0.56, 9.492, 16.415], [9.226, 8.627, 15.67], [3.026, 7.47, 21.62], [1.986, 9.301, 20.022], [5.421, 5.718, 23.63], [3.94, 6.435, 17.751], [8.23, 5.721, 23.584], [6.538, 7.514, 18.217], [2.286, 10.242, 15.644], [0.496, 3.971, 21.818], [7.193, 0.338, 18.072], [0.497, 7.471, 21.817], [0.174, 9.22, 23.63], [9.527, 7.47, 23.21], [4.564, 2.131, 19.823], [9.211, 8.233, 17.697], [2.995, 6.192, 15.762], [1.425, 7.474, 18.42], [0.533, 9.296, 18.444], [4.275, 3.968, 23.208], [8.276, 0.47, 21.625], [9.633, 9.164, 19.937], [8.232, 2.222, 23.585], [8.278, 7.469, 21.626], [1.154, 2.168, 17.997], [2.014, 5.583, 19.986], [6.863, 2.22, 22.11], [4.41, 9.044, 19.232], [7.452, 2.323, 19.707], [9.641, 5.938, 19.419], [3.026, 0.471, 21.621], [5.748, 0.47, 21.818], [9.529, 0.469, 23.208], [0.497, 0.47, 21.814], [1.611, 5.722, 22.104], [3.135, 7.404, 19.487], [5.423, 2.219, 23.634], [6.864, 9.22, 22.107], [8.488, 0.345, 19.577], [5.75, 7.469, 21.817], [9.526, 3.97, 23.211], [8.232, 9.223, 23.583], [8.286, 7.556, 19.414], [3.023, 3.97, 21.623], [0.173, 5.72, 23.632], [5.934, 9.417, 18.081], [7.753, 4.88, 17.568], [5.634, 5.825, 18.436], [1.151, 5.826, 16.441], [4.811, 2.119, 15.04], [2.414, 7.14, 14.137], [5.893, 9.282, 16.292], [8.904, 10.332, 14.798], [6.872, 4.777, 14.762], [5.192, 1.061, 13.586], [6.732, 6.5, 14.059], [5.028, 6.726, 15.312], [2.232, 1.89, 15.92], [3.323, 8.577, 16.127], [4.82, 8.54, 15.044], [3.244, 4.307, 15.169], [4.078, 10.151, 14.174], [2.122, 0.284, 17.923], [7.838, 3.912, 15.954], [4.803, 0.641, 17.909], [6.016, 2.023, 18.218], [1.409, 9.829, 13.985], [1.109, 8.157, 13.364], [9.194, 4.209, 12.274]]}, "structure_after_r2SCAN": {"cell_angstrom": [10.5, 10.5, 29.0], "elements": "O O O O O O O O O Si O O Si Si O Si Si Si O O O O O O O Si O O O O O Si O O O O O O O O O O Si Si Si O Si O O O Si O O O Si Si O O Si Si Si O Si O Si Si O O Si O Si Si O Hf O O O O O O O Hf Hf O O O Hf Hf O Hf O O O Hf Hf O Hf O O O Hf O O O O O O Hf O O O O Hf O O Hf O Hf Hf O O O O Hf O Hf O O O O O Hf O Hf Hf O Hf Hf O Hf O Hf O O Ti O Ti O O O O O O Ti Ti O O O Ti O O O Ti O Ti O Ti O", "tags": "100100010010101110101101110110001101111000110010000000101110111110110000222121121221112121122211111112121211212221111122122112111222221221222122111111111111111111111111", "positions_angstrom": [[2.514, 1.996, 10.745], [7.977, 2.748, 6.993], [0.426, 9.484, 7.575], [8.694, 2.031, 13.321], [2.584, 2.646, 5.865], [4.185, 0.449, 6.326], [9.515, 9.741, 5.388], [1.537, 5.702, 9.918], [2.039, 4.202, 7.891], [7.746, 1.691, 8.188], [7.05, 0.07, 13.588], [6.371, 1.012, 7.731], [2.135, 0.835, 9.624], [0.568, 9.525, 5.948], [5.91, 4.067, 18.193], [5.234, 4.798, 9.723], [1.904, 5.784, 11.466], [9.56, 9.828, 8.363], [4.942, 8.365, 10.597], [1.297, 8.131, 5.451], [8.734, 5.994, 10.268], [5.389, 0.497, 10.273], [8.597, 4.931, 5.751], [9.391, 10.314, 12.175], [7.378, 2.14, 9.725], [2.215, 2.755, 12.149], [0.085, 3.268, 6.363], [8.34, 6.512, 12.717], [5.404, 5.728, 11.059], [8.351, 9.051, 7.607], [9.152, 0.88, 8.193], [5.559, 10.349, 6.984], [3.31, 2.326, 13.301], [0.454, 6.214, 12.084], [2.138, 6.81, 7.627], [0.637, 0.482, 10.128], [9.454, 9.191, 9.838], [5.99, 2.133, 12.104], [2.418, 4.35, 11.971], [9.245, 4.48, 8.335], [2.243, 1.184, 8.017], [7.773, 6.522, 7.702], [9.366, 5.764, 11.752], [10.389, 9.808, 11.006], [9.147, 3.828, 6.827], [1.614, 5.299, 5.568], [3.653, 2.884, 14.834], [8.038, 7.598, 5.366], [1.598, 0.23, 5.615], [6.657, 4.666, 8.962], [1.607, 3.85, 6.373], [4.051, 5.562, 8.885], [10.165, 6.702, 6.731], [6.602, 9.758, 5.844], [5.935, 2.007, 10.492], [1.216, 6.734, 6.292], [0.762, 2.511, 12.833], [5.592, 7.534, 12.959], [4.656, 9.668, 9.709], [2.69, 1.112, 6.448], [4.765, 7.131, 11.616], [3.114, 6.865, 11.675], [8.642, 0.428, 13.465], [3.085, 10.037, 9.792], [9.836, 3.165, 13.289], [8.066, 5.465, 8.883], [4.933, 3.224, 10.021], [9.817, 3.768, 14.813], [8.619, 6.443, 6.329], [5.19, 9.317, 8.216], [2.451, 5.576, 8.639], [8.099, 9.102, 5.995], [6.475, 4.068, 21.722], [5.005, 7.568, 23.11], [3.709, 2.321, 23.485], [5.235, 5.914, 19.88], [6.152, 9.318, 23.535], [7.779, 5.817, 19.868], [7.756, 9.349, 19.885], [9.004, 4.069, 21.532], [0.96, 8.767, 11.546], [7.591, 5.818, 22.013], [2.34, 2.321, 22.01], [2.615, 2.192, 19.766], [7.948, 7.75, 15.008], [10.793, 3.682, 18.317], [2.342, 9.32, 22.008], [1.444, 5.52, 18.252], [0.903, 2.318, 23.536], [4.047, 0.507, 19.395], [7.47, 2.597, 16.611], [3.71, 9.323, 23.482], [3.708, 5.824, 23.484], [5.005, 0.568, 23.112], [9.081, 4.331, 19.256], [10.606, 7.771, 14.264], [4.244, 4.036, 19.489], [2.919, 3.972, 17.953], [10.761, 0.93, 18.436], [1.043, 9.6, 16.308], [9.651, 8.71, 15.616], [3.755, 7.57, 21.525], [2.644, 9.411, 19.918], [6.15, 5.817, 23.535], [4.519, 6.514, 17.673], [8.959, 5.821, 23.489], [7.154, 7.61, 18.139], [2.719, 10.354, 15.492], [1.225, 4.07, 21.723], [7.824, 0.433, 17.988], [1.226, 7.57, 21.722], [0.903, 9.32, 23.535], [10.256, 7.569, 23.115], [5.223, 2.245, 19.728], [9.804, 8.269, 17.613], [3.44, 6.319, 15.679], [2.065, 7.562, 18.34], [1.162, 9.37, 18.33], [5.004, 4.067, 23.113], [9.005, 0.57, 21.531], [10.283, 9.252, 19.819], [8.961, 2.322, 23.49], [9.006, 7.568, 21.531], [1.76, 2.26, 17.902], [2.695, 5.681, 19.907], [7.592, 2.32, 22.015], [5.056, 9.152, 19.164], [8.107, 2.418, 19.637], [10.273, 6.015, 19.35], [3.754, 0.57, 21.526], [6.477, 0.57, 21.723], [10.257, 0.568, 23.114], [1.226, 0.57, 21.719], [2.34, 5.821, 22.009], [3.791, 7.508, 19.389], [6.151, 2.319, 23.54], [7.593, 9.319, 22.012], [9.137, 0.442, 19.477], [6.479, 7.569, 21.722], [10.255, 4.069, 23.117], [8.96, 9.322, 23.488], [8.926, 7.635, 19.331], [3.752, 4.07, 21.529], [0.902, 5.82, 23.538], [6.56, 9.512, 18.027], [8.34, 4.985, 17.489], [6.252, 5.928, 18.332], [1.63, 5.914, 16.398], [5.158, 2.253, 14.985], [2.791, 7.235, 14.104], [6.386, 9.397, 16.254], [9.3, 10.461, 14.851], [7.212, 4.9, 14.775], [5.58, 1.148, 13.583], [7.064, 6.598, 14.016], [5.462, 6.877, 15.284], [2.609, 2.03, 15.829], [3.781, 8.704, 16.047], [5.293, 8.684, 15.004], [3.644, 4.452, 15.018], [4.461, 10.258, 14.128], [2.74, 0.375, 17.796], [8.291, 4.041, 15.867], [5.432, 0.742, 17.838], [6.632, 2.114, 18.16], [1.848, 9.908, 13.828], [1.492, 8.237, 13.256], [9.399, 4.189, 12.119]]}, "run_times": ["melt and quench of 2 cells with the learned potential PET-MAD, 64 runs (168 atoms): 2,288 to 5,323 s each on 4 vCPUs (AMD EPYC, Intel Xeon).", "r²SCAN relaxation, 128 runs (168 atoms): 71 to 881 s each on 16 vCPUs (AMD EPYC, Intel Xeon).", "HSE06 single point, 4 runs (168 atoms): 429 to 846 s each on 16 vCPUs (AMD EPYC, Intel Xeon)."]}